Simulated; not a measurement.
{"formula": "HgBiSb", "space_group": "I4mm", "property": "optical response and colour of a metal", "method": {"name": "r²SCAN+rVV10", "program": "dft", "known_error": "In our tests on 21 metals, its reflectance near 633 nm missed the measured one by 4 percentage points in the median, but by 19 to 28 in copper, TiN and AuAl₂, and in an earlier test by 38 in VN."}, "notes": ["The spectrum is that of independent particles, without local fields or spin–orbit coupling. The free electrons' damping isn't calculated, but taken as 0.1 eV. The transitions between bands are smeared by 0.1 eV, and their lifetimes, which would smooth peaks and dips, are left out.", "A reflectance is a flat surface's at normal incidence, and the colour is that of its mirror reflection in daylight. They and ε are means over polarisations. The film is free-standing and has that mean ε, and the sunlight is AM1.5G. The sphere is far smaller than the wavelength, and a value for a range is a mean over photon energy. The dip is the lowest clear local minimum from 390 to 750 nm, and its place is only rough.", "Local fields would change ε most for light polarised perpendicular to its layers.", "The lowest plasmon is taken as the first energy at which ε₁ rises through zero with an ε₂ under 2, or under 5 if that zero is sharp. The strongest peak of energy loss can lie far higher. Over 8 eV ε₁ often grazes zero, so the plasmon can be many eV wide, and another zero could have counted. Its energy hasn't been tested against measurement."], "values": {"unscreened_plasma_energy_of_free_electrons_eV": 7.9, "least_unscreened_plasma_energy_over_polarisations_eV": 5.04, "polarisation_of_plasmon_and_onset": "across c", "lowest_plasmon_eV": 12.67, "interband_onset_eV": null, "reflectance_percent": {"450 nm": 79, "550 nm": 80, "633 nm": 78, "650 nm": 79}, "permittivity_at_633_nm": {"ε1": -17, "ε2": 25}, "dip_in_reflectance": {"wavelength_nm": 400, "reflectance_percent": 49}, "interband_ε2": {"0.5 eV": 61, "0.75 eV": 20, "1 eV": 9.9, "1.25 eV": 16, "1.5 eV": 16, "2 eV": 24, "3 eV": 5.3, "5 eV": 2.8}, "plasmonic_quality_−ε1/ε2_at_633_nm": 0.66, "colour_CIELAB": {"L*": 91, "a*": -3, "b*": 1, "C*": 3}, "sunlight_absorbed_by_an_opaque_piece_percent": 20, "daylight_through_a_10_nm_film_percent": 18, "width_of_hyperbolic_range_eV": 0.26, "absorption_of_a_small_sphere_in_water_um2_per_um3": {"400 to 700 nm": 16, "700 to 1350 nm": 1.5}, "mean_interband_ε2_from_800_to_2500_nm": 20}, "structure": {"cell": {"a": 3.163, "c": 18.144}, "sites": [["Hg", "2a", 0, 0, 0], ["Bi", "2a", 0, 0, 0.1766], ["Sb", "2a", 0, 0, 0.3424]], "relaxed_in": "r²SCAN+rVV10", "starting_structure": "a calculated one from the Alexandria database"}, "ground_state": {"method": "r²SCAN+rVV10", "program": "dft", "energy_above_hull_meV_per_atom": 101, "magnetic_order": "none"}, "notes_on_the_results": {"notes": ["The free electrons' plasma energy is 7.90 eV (9.0 across c and 5.0 along c). The plasmon is given for light polarised across c, where the crystal conducts best. With the transitions between bands, the lowest plasmon lies at 12.67 eV, where that polarisation's ε₁ rises through zero and ε₂, with the free electrons' part, is 0.70.", "Up to 8 eV, the mean ε₂ of the transitions between bands has local peaks of 27 at 1.8 eV, 12 at 3.4 eV and 3.7 at 5.5 eV. For light polarised across c, the ε₂ of the transitions between bands is already over 1 at 0.3 eV, the lowest energy that is looked at, so no onset is given. A clear window, in which it stays under 1 just above the plasmon, is looked for only where the plasmon lies under 5 eV.", "At 633 nm, depending on the polarisation, it reflects 81% across c and 72% along c, a contrast of 8 points by the unrounded values.", "Between 0.5 and 5 eV, a small sphere of it in water absorbs with its most prominent peak at 4.96 eV, where its cross-section for each volume is 190 μm² per μm³ and ε is −3.0 + 2.0i for the polarisation that absorbs most. The sphere's plasmon needs ε₁ near −3.5 and a small ε₂.", "From 0.97 eV to 1.23 eV the crystal is hyperbolic: ε₁ is negative for one polarisation and positive for another, and in both larger in size than ε₂. The loss matters least at 1.08 eV, where ε is −81 + 15i across c and 23 + 14i along c. Its lower end is set by the positive ε₁, and just beyond it ε is 10 + 11i along c. Its upper end is set by the positive ε₁, and just beyond it ε is 32 + 33i along c."]}, "run_times": {"this_property": ["r²SCAN+rVV10 single point with independent-particle optics (3 atoms, 675 k-points, 53 bands, k·p interpolation between the k-points): 40 s on 4 vCPUs (AMD EPYC)."]}}